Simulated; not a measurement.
{"formula": "Sm2Te2S", "space_group": "Cmcm", "property": "refractive index and optical absorption", "method": {"name": "r²SCAN+rVV10 by independent particles, moved to HSE06's gap, without excitons, local fields, phonons or spin–orbit coupling", "program": "our DFT code", "known_error": "We have no test with 4f electrons held in the core, and in our tests on 54 other crystals with direct gaps over 1.2 eV, it missed the refractive index measured below the gap by 3% on average."}, "notes": ["If p, d or f levels of Te form a band edge, spin–orbit coupling mixes them, which can brighten a weak or forbidden transition, though not one that parity forbids, and can shrink the spread between polarisations. The 4f electrons of Sm are held in the core, so every transition from or to them is missing, and the real crystal can absorb light below these onsets.", "The onsets share the error of HSE06's gap. In our tests on six semiconductors with 4f electrons in the core, HSE06's gap was narrower than the measured one, mostly an edge of absorption, by 0.35 eV on average and by up to 0.6.", "Coordinates of k are in the reciprocal axes of the conventional cell.", "The remaining notes are on the crystal's structure and ground state.", "Sm is calculated as trivalent, with its 4f electrons held in the core, so their moment and levels are left out. Its PAW file is pslibrary's, regenerated with an added f projector that was set by agreement with VASP.", "Sm's empty 4f level may really lie below the conduction band, and narrow the gap.", "Without spin–orbit coupling, a narrow gap in r²SCAN+rVV10 of a compound of Sb, Te, Hg or Tl can be too wide as well as too narrow.", "With spin–orbit coupling a gap in r²SCAN+rVV10 is usually too narrow, so it needn't be nearer the real one than the gap without.", "The ground state's values with spin–orbit coupling are our DFT code's without it, plus the changes that VASP finds in r²SCAN, since our DFT code can't add it with our PAW files that hold 4f electrons in the core."], "caution": "Some of these results are doubtful; see the notes after them.", "values": {"refractive_index_at_long_wavelengths": 2.98, "electronic_permittivity": 8.87, "refractive_index_at_589_nm": 3.58, "refractive_index_at_589_nm_by_polarisation": {"along a": 4.07, "along b": 3.36, "along c": 3.28}, "birefringence_at_long_wavelengths": 0.157, "birefringence_at_589_nm": 0.786, "abbe_number": null, "onset_of_direct_absorption_at_1_per_μm_eV": 1.83, "onset_above_band_gap_eV": 1.27, "onset_of_direct_absorption_at_10_per_μm_eV": 2.15, "direct_absorption_at_589_nm_per_μm": 9.0, "efficiency_of_an_ideal_solar_cell_0.5_μm_thick_by_direct_absorption_percent": 6.6}, "structure": {"cell": {"a": 4.275, "b": 14, "c": 9.925}, "sites": [["Sm", "4a", 0, 0, 0], ["Sm", "4c", 0, 0.2768, 0.25], ["Te", "8f", 0, 0.3493, 0.5674], ["S", "4c", 0, 0.908, 0.25]], "relaxed_in": "r²SCAN+rVV10", "starting_structure": "a guess, made by putting other elements into another crystal's structure, and relaxing or resizing it with learned potentials"}, "ground_state": {"method": "r²SCAN+rVV10", "program": "our DFT code", "energy_above_hull_meV_per_atom": 10, "magnetic_order_without_4f_moments": "none"}, "notes_on_the_results": {"notes": ["Every transition is moved up by 0.35 eV, which makes the least direct gap 1.19 eV, as in HSE06. The band gap in HSE06 is 0.56 eV, and without phonons nothing is absorbed between the two.", "The transition across r²SCAN+rVV10's least direct gap, at a point near k = (0, 0.67, 0), is weak: its Kane energy 2|p|²/m is 0.09 eV, as a mean over polarisations (0.00 along a, 0.00 along b and 0.28 along c). The first transition at that point whose mean Kane energy is 1 eV or more lies 0.99 eV higher.", "Direct absorption that is under 1 per μm, but can still matter in a thick piece, begins at the least direct gap of 1.19 eV.", "Some polarisation reaches 1 per μm at 1.23 eV, but from 1.41 to 1.73 eV none does, and only at 1.95 eV do they all. By axis, it is first reached at 1.95 eV along a, 1.81 eV along b and 1.23 eV along c. In between, the strongest absorption falls back to 0.91 per μm, at 1.56 eV.", "Up to 8 eV, the mean ε₂, smoothed by 0.1 eV, has a peak of 13 at 4.2 eV.", "Light of 589 nm lies above the direct gap, so the index there is the real part of a complex one, which we haven't tested and which can change fast with the wavelength. The mean index doesn't rise from 656 nm to 486, where it is 3.45 and 3.43, so it has no Abbe number.", "Sunlight (AM1.5G) offers 64.1 mA/cm² above the band gap of 0.56 eV, of which a film 500 nm thick on a mirror, with no reflection at its front, absorbs 25.9 by direct transitions. With only the radiative loss of a perfect absorber with that gap, a film's efficiency would be 6.6%. With so indirect a gap a real film also absorbs with a phonon's help, as silicon does, and could be far more efficient.", "Spin–orbit coupling, which is left out, narrows the least direct gap by an estimated 0.06 eV, and may move the onsets by as much.", "A weaker band lies below the main absorption, and the onset at 1 per μm may be either's.", "The remaining notes are on the crystal's structure and ground state.", "The ground state's band edges weren't searched for again with spin–orbit coupling, so its gap with that may be too wide."]}, "run_times": {"this_property": ["Our DFT code, HSE06 single point with band energies (10 atoms, 81 k-points, bands at 2 k-points): 3.1 min on 16 vCPUs (Intel Xeon).", "Our DFT code, r²SCAN+rVV10 single point with independent-particle optics (10 atoms, 120 k-points, 60-point k-mesh for the optics, 133 bands, k·p interpolation between the k-points): 91 s on 4 vCPUs (Intel Xeon).", "Our DFT code, r²SCAN+rVV10 single point with independent-particle optics (10 atoms, 120 k-points, 1 k-point for the optics, 37 empty bands): 44 s on 4 vCPUs (Intel Xeon).", "Together these used 59 vCPU-minutes."]}}